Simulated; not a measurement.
{"formula": "CoRhPt2", "space_group": "P4/mmm", "property": "magnetic ground state among collinear orders", "method": {"name": "r²SCAN", "program": "dft", "known_error": "On metals of V to Ni other than oxides and halides in our tests, it told rightly whether a magnet has a net moment or is an antiferromagnet in 82 of 96, made strong magnets' net moments 14% too large on average, and gave moments to 13 of 22 that have no magnetic order. Its competing phases and elements may have used any of our builds. Put on one zero, their energies agreed within 0.13 meV per atom in nine of ten, but about one magnetic run in fifty ended in another state."}, "notes": ["The moments are spins alone, and a site's is that within a sphere whose radius is about 0.4 of its atom's shortest bond.", "The values with spin–orbit coupling rest on a further run, with no atom moved and the spins started along c. All the others leave it out.", "Moments that are too large can reverse the polarisation's sign, as they do in iron.", "r²SCAN puts the magnetic metals Cr, Fe and Co too low in energy beside many of their compounds, so one that has been made can seem unstable, most of all where that element is among its competing phases.", "In our tests r²SCAN made most magnetic metals' net moments too large, a few by over half. A weak moment can be several times too large, and even a large one may not be real."], "caution": "Some of these results are doubtful; see the notes after them.", "values": {"magnetic_order": "ferromagnetic", "kind_of_order_is_decided_in_this_method": true, "net_moment_μB_per_formula_unit": 3.16, "magnetisation_T": 0.65, "site_moments_μB": {"Co": 2.25, "Rh": 0.54, "Pt": 0.27}, "spin_polarisation_at_fermi_level_percent": -22, "with_spin_orbit": {"sizes_of_spin_moments_μB": {"Co": 2.23, "Rh": 0.52, "Pt": 0.26}, "net_spin_moment_μB_per_formula_unit": 3.11}, "without_it_on_the_same_k_points": {"sizes_of_spin_moments_μB": {"Co": 2.24, "Rh": 0.52, "Pt": 0.26}, "net_spin_moment_μB_per_formula_unit": 3.12}, "list_of_orders": [{"order": "parallel spins", "energy_meV_per_magnetic_atom": 0}, {"order": "spins opposed in none of the Co–Co pairs at 3.82 Å and all at 3.85 Å", "energy_meV_per_magnetic_atom": 17.6}, {"order": "spins opposed in none of the Co–Co pairs at 3.82 Å and half at 3.85 Å", "energy_meV_per_magnetic_atom": 24}, {"order": "spins opposed in all of the Co–Co pairs at 3.82 Å and none at 3.85 Å", "energy_meV_per_magnetic_atom": 25}]}, "structure": {"cell": {"a": 3.816, "c": 3.856}, "sites": [["Co", "1a", 0, 0, 0], ["Rh", "1c", 0.5, 0.5, 0], ["Pt", "2e", 0, 0.5, 0.5]], "relaxed_in": "r²SCAN", "starting_structure": "a calculated one from the Alexandria database"}, "ground_state": {"method": "r²SCAN", "program": "dft", "energy_above_hull_meV_per_atom": 17}, "notes_on_the_results": {"notes": ["By their coarse meshes of k-points, the list's energies can be several meV off.", "The polarisation is averaged over about 0.1 eV, and is negative since it favours the minority spin.", "This is the lowest state found from nine collinear starts. The list's distances and energies, per Co, are from rougher runs with fewer k-points, on the structure relaxed from parallel spins. With the two compared states relaxed and with the full k-points, the best other state lies 15.1 meV per Co higher. The list leaves out further states, from +52 up."]}}